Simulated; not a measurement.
{"material": "amorphous Zr₀.₆Al₀.₄O₁.₈ on monolayer WS₂", "family": "amorphous insulators on monolayer channels", "design": {"channel": "WS2", "host": "Zr", "guest": "Al", "share": 0.4, "nitrogen": 0}, "what": "one cell of amorphous Zr₀.₆Al₀.₄O₁.₈", "formula": "Al16Zr24O72", "method": "Quenched from the melt with the learned potential PET-MAD, which also gave the vibrations, and relaxed with its cell in r²SCAN (our DFT code). The gap with vibrations is from one snapshot, so its difference from the gap at rest is noisy. A gap is at Γ. It passes over one filled level for every 20 anions, and up to as many empty ones that are spread over fewer than ten atoms. The optical permittivity is from r²SCAN in VASP.", "check_against_measurements": {"summary": "This method failed its check, against 20 barriers for holes by photoemission on MoS₂ and WS₂ of one or more layers. A change of insulator was 1.31 eV off (root mean square), where 0.5 was allowed and predicting no change gives 1.28. The values were 1.0 eV off, and the worst, one each of TiO₂ and ZnO, 2.5 eV. Three changes of channel on silica were 0.95 eV off, against 0.57. Six conduction edges by internal photoemission were from 0.4 eV too low to 1.4 eV too high. These figures are from before hydrogen was tethered to the anions in the melt. The channel's gap, which the barrier for electrons subtracts, is unchecked, as are the density, the permittivity and the bonds.", "properties": {}}, "caveats": ["By our own rule, a cell is partly crystallised if its cations' strongest Bragg peak is over half a perfect crystal's. Glassy ones have 0.15 to 0.4 of it, and some lie between.", "The hybrid's gaps of these glasses can miss those of real films by about 2 eV either way. Silica's is 9.9 eV against a measured 8.9 (Afanas'ev and Stesmans, 2000)."], "quench_ps": 13.8, "partly_crystallised": false, "density_g_cm3": 4.664, "optical_permittivity_zz": 3.944, "gap_ev": {"r2scan": 4.304, "hse06": 5.426, "dielectric_dependent_pbe0": 6.232, "dielectric_dependent_pbe0_with_vibrations": 6.139}, "cations": {"Al": {"anions_around": 4.375, "median_bond_angstrom": 1.789}, "Zr": {"anions_around": 6.667, "median_bond_angstrom": 2.155}}, "largest_force_left_ev_angstrom": 0.042, "structure_from_learned_potential": {"lattice_angstrom": [[11.101, 0.0, 0.0], [0.0, 11.101, 0.0], [0.0, 0.0, 11.101]], "sites_fractional": [["Al", 0.3624, 0.6385, 0.9469], ["O", 0.9676, 0.6085, 0.6485], ["Zr", 0.9313, 0.8371, 0.0248], ["O", 0.1894, 0.087, 0.3122], ["Zr", 0.4544, 0.4043, 0.7552], ["Al", 0.6417, 0.0901, 0.3725], ["Al", 0.6036, 0.3606, 0.9897], ["O", 0.6898, 0.2324, 0.3239], ["O", 0.8557, 0.2419, 0.5981], ["O", 0.7328, 0.6004, 0.7599], ["O", 0.8685, 0.2075, 0.8806], ["Zr", 0.3628, 0.5796, 0.5352], ["Zr", 0.4605, 0.0664, 0.9789], ["O", 0.2129, 0.5941, 0.9093], ["O", 0.3633, 0.627, 0.1049], ["O", 0.7835, 0.875, 0.1581], ["O", 0.8268, 0.9711, 0.9323], ["Zr", 0.8297, 0.3124, 0.2079], ["O", 0.1738, 0.5955, 0.5433], ["Al", 0.0218, 0.662, 0.5086], ["O", 0.547, 0.9822, 0.8197], ["O", 0.2263, 0.3289, 0.2505], ["Al", 0.8863, 0.6196, 0.7833], ["Zr", 0.4929, 0.5873, 0.2673], ["O", 0.6759, 0.5099, 0.9779], ["O", 0.9898, 0.966, 0.1669], ["O", 0.3019, 0.4833, 0.6974], ["O", 0.0139, 0.0737, 0.7169], ["O", 0.6186, 0.212, 0.9221], ["O", 0.8587, 0.3572, 0.3946], ["Zr", 0.563, 0.1311, 0.6866], ["Zr", 0.0465, 0.5464, 0.0354], ["O", 0.5861, 0.7719, 0.7308], ["O", 0.6269, 0.1492, 0.5191], ["O", 0.6063, 0.3206, 0.6722], ["Zr", 0.6932, 0.3361, 0.5007], ["Al", 0.0797, 0.0958, 0.198], ["O", 0.583, 0.429, 0.3784], ["Zr", 0.4983, 0.8507, 0.4484], ["O", 0.3378, 0.9316, 0.3943], ["O", 0.1606, 0.3967, 0.006], ["O", 0.1363, 0.7354, 0.7556], ["Zr", 0.9717, 0.214, 0.4556], ["Al", 0.3474, 0.8952, 0.2372], ["O", 0.4502, 0.3788, 0.9408], ["O", 0.6751, 0.8227, 0.5039], ["Al", 0.8734, 0.1525, 0.7301], ["Zr", 0.4091, 0.875, 0.7361], ["Zr", 0.315, 0.3495, 0.087], ["Zr", 0.0247, 0.8894, 0.7263], ["O", 0.1345, 0.5555, 0.1981], ["Al", 0.5553, 0.3169, 0.2658], ["O", 0.3819, 0.7613, 0.5888], ["O", 0.8092, 0.1448, 0.1151], ["Zr", 0.6022, 0.8543, 0.1334], ["Zr", 0.2975, 0.2276, 0.3915], ["Al", 0.844, 0.0176, 0.207], ["O", 0.8483, 0.8855, 0.6529], ["Zr", 0.227, 0.1292, 0.7285], ["O", 0.8809, 0.6524, 0.0554], ["O", 0.8914, 0.7702, 0.8407], ["O", 0.5234, 0.6556, 0.4424], ["O", 0.113, 0.3147, 0.4594], ["O", 0.0776, 0.9066, 0.9019], ["O", 0.3966, 0.2273, 0.7228], ["O", 0.5169, 0.5321, 0.6297], ["O", 0.09, 0.7304, 0.0367], ["O", 0.4611, 0.2015, 0.3288], ["O", 0.754, 0.5192, 0.5167], ["O", 0.8743, 0.7064, 0.4269], ["O", 0.1363, 0.2651, 0.8009], ["O", 0.7918, 0.0184, 0.3599], ["O", 0.4758, 0.9832, 0.5985], ["O", 0.2412, 0.1306, 0.5418], ["Zr", 0.1367, 0.5575, 0.7359], ["O", 0.3099, 0.6062, 0.3405], ["O", 0.9648, 0.1885, 0.2704], ["Zr", 0.8586, 0.881, 0.4726], ["Zr", 0.6505, 0.6505, 0.5901], ["O", 0.2074, 0.9434, 0.6622], ["O", 0.6258, 0.0158, 0.0422], ["O", 1.0, 0.03, 0.4664], ["O", 0.0498, 0.8212, 0.5249], ["O", 0.1097, 0.1556, 0.0573], ["O", 0.3357, 0.7895, 0.8954], ["O", 0.4633, 0.7811, 0.2639], ["O", 0.3307, 0.0298, 0.8419], ["O", 0.4198, 0.9387, 0.1023], ["O", 0.571, 0.964, 0.3134], ["O", 0.2128, 0.8215, 0.2237], ["Al", 0.1751, 0.7765, 0.9083], ["Zr", 0.1762, 0.9656, 0.4759], ["O", 0.6307, 0.661, 0.172], ["O", 0.6482, 0.7749, 0.9581], ["O", 0.9898, 0.5193, 0.8544], ["O", 0.3277, 0.4058, 0.4587], ["Al", 0.6257, 0.6366, 0.8769], ["O", 0.3745, 0.1882, 0.0736], ["Al", 0.2418, 0.6725, 0.2022], ["Al", 0.7486, 0.1165, 0.9691], ["Zr", 0.1701, 0.4674, 0.3658], ["Al", 0.8514, 0.5368, 0.387], ["O", 0.6539, 0.3347, 0.1355], ["O", 0.0088, 0.5401, 0.4029], ["O", 0.8037, 0.5062, 0.2376], ["O", 0.9364, 0.3858, 0.0722], ["Al", 0.7508, 0.5787, 0.1068], ["O", 0.4493, 0.4215, 0.1922], ["O", 0.4781, 0.5864, 0.8574], ["Zr", 0.0332, 0.2669, 0.9516], ["Zr", 0.7201, 0.891, 0.804], ["O", 0.7341, 0.0711, 0.7372]]}, "structure_after_r2scan": {"lattice_angstrom": [[11.033, 0.005, 0.214], [0.005, 10.932, -0.22], [0.214, -0.22, 11.147]], "sites_fractional": [["Al", 0.3651, 0.6505, 0.9518], ["O", 0.9698, 0.5813, 0.6582], ["Zr", 0.9262, 0.8386, 0.0234], ["O", 0.2132, 0.0752, 0.2547], ["Zr", 0.4618, 0.4124, 0.7564], ["Al", 0.6551, 0.087, 0.3768], ["Al", 0.6056, 0.3559, 0.9911], ["O", 0.6861, 0.2318, 0.3241], ["O", 0.8541, 0.2317, 0.5929], ["O", 0.7315, 0.6111, 0.7628], ["O", 0.8602, 0.2151, 0.8781], ["Zr", 0.3701, 0.5723, 0.5344], ["Zr", 0.4469, 0.0526, 0.9799], ["O", 0.2163, 0.5995, 0.9138], ["O", 0.367, 0.6402, 0.1079], ["O", 0.7843, 0.8861, 0.1576], ["O", 0.8227, 0.9718, 0.9225], ["Zr", 0.8326, 0.31, 0.2074], ["O", 0.1739, 0.5783, 0.5461], ["Al", 0.0216, 0.6448, 0.5238], ["O", 0.5385, 0.9792, 0.8195], ["O", 0.2301, 0.3252, 0.2458], ["Al", 0.8864, 0.6073, 0.7929], ["Zr", 0.506, 0.5897, 0.2712], ["O", 0.6854, 0.5053, 0.9811], ["O", 0.9982, 0.966, 0.1502], ["O", 0.3107, 0.4889, 0.6974], ["O", 0.008, 0.0712, 0.7154], ["O", 0.6155, 0.2057, 0.9211], ["O", 0.8602, 0.3485, 0.3921], ["Zr", 0.5581, 0.1304, 0.6925], ["Zr", 0.0589, 0.5582, 0.0481], ["O", 0.5746, 0.7803, 0.7052], ["O", 0.6179, 0.1482, 0.5199], ["O", 0.6112, 0.3201, 0.6805], ["Zr", 0.686, 0.3346, 0.5021], ["Al", 0.0882, 0.0994, 0.1648], ["O", 0.5776, 0.4314, 0.3804], ["Zr", 0.4968, 0.8574, 0.444], ["O", 0.351, 0.9731, 0.3975], ["O", 0.1645, 0.4019, 0.0061], ["O", 0.1361, 0.7264, 0.7569], ["Zr", 0.9691, 0.1961, 0.4488], ["Al", 0.3126, 0.942, 0.2453], ["O", 0.4566, 0.3849, 0.9414], ["O", 0.6765, 0.8454, 0.4934], ["Al", 0.8661, 0.1512, 0.7281], ["Zr", 0.3955, 0.8769, 0.7274], ["Zr", 0.3183, 0.3595, 0.0835], ["Zr", 0.0199, 0.8841, 0.7357], ["O", 0.1492, 0.5647, 0.2057], ["Al", 0.5551, 0.3173, 0.2636], ["O", 0.3614, 0.769, 0.5661], ["O", 0.8079, 0.1415, 0.1149], ["Zr", 0.5972, 0.8612, 0.1444], ["Zr", 0.2952, 0.214, 0.3823], ["Al", 0.8582, 0.0257, 0.2105], ["O", 0.8431, 0.8695, 0.659], ["Zr", 0.2229, 0.1391, 0.7183], ["O", 0.8863, 0.6533, 0.0645], ["O", 0.899, 0.7614, 0.8457], ["O", 0.5378, 0.662, 0.4457], ["O", 0.1065, 0.3036, 0.4425], ["O", 0.077, 0.9085, 0.9026], ["O", 0.3915, 0.237, 0.7164], ["O", 0.5244, 0.5336, 0.6246], ["O", 0.0939, 0.7436, 0.0454], ["O", 0.4561, 0.2014, 0.3107], ["O", 0.7554, 0.5041, 0.529], ["O", 0.8536, 0.6914, 0.4583], ["O", 0.1291, 0.2914, 0.779], ["O", 0.8085, 0.0282, 0.3685], ["O", 0.4659, 0.9886, 0.6023], ["O", 0.2223, 0.1242, 0.5349], ["Zr", 0.1386, 0.5409, 0.7406], ["O", 0.323, 0.5975, 0.3482], ["O", 0.9701, 0.1761, 0.2592], ["Zr", 0.8606, 0.8768, 0.4799], ["Zr", 0.663, 0.6622, 0.583], ["O", 0.2048, 0.9392, 0.665], ["O", 0.6149, 0.0145, 0.0424], ["O", 0.0164, 0.0104, 0.4536], ["O", 0.0455, 0.8049, 0.5356], ["O", 0.0961, 0.1628, 0.0254], ["O", 0.335, 0.799, 0.8956], ["O", 0.4588, 0.7809, 0.2737], ["O", 0.3243, 0.0396, 0.8323], ["O", 0.4042, 0.9357, 0.1123], ["O", 0.5837, 0.9657, 0.3076], ["O", 0.2092, 0.8243, 0.2873], ["Al", 0.1737, 0.7758, 0.9076], ["Zr", 0.1834, 0.9363, 0.4826], ["O", 0.6374, 0.6677, 0.1683], ["O", 0.645, 0.7773, 0.9538], ["O", 0.9903, 0.5105, 0.8678], ["O", 0.3255, 0.3924, 0.458], ["Al", 0.632, 0.6278, 0.8911], ["O", 0.3642, 0.1917, 0.058], ["Al", 0.2596, 0.6827, 0.2273], ["Al", 0.7428, 0.1142, 0.9727], ["Zr", 0.1744, 0.4625, 0.3669], ["Al", 0.8506, 0.5246, 0.3961], ["O", 0.6596, 0.3324, 0.1337], ["O", 0.0084, 0.5394, 0.4006], ["O", 0.7968, 0.5071, 0.2487], ["O", 0.9377, 0.394, 0.08], ["Al", 0.7592, 0.5733, 0.1137], ["O", 0.4568, 0.4264, 0.1883], ["O", 0.4834, 0.5921, 0.8607], ["Zr", 0.0246, 0.2873, 0.9354], ["Zr", 0.7083, 0.8865, 0.8054], ["O", 0.7289, 0.0658, 0.73]]}, "run_times": ["r²SCAN and HSE06 on the channel in our DFT code, 2 runs (3 to 12 atoms): 22 to 28 s each on 16 vCPUs (AMD EPYC, Intel Xeon).", "melt, quench and vibrations of the glass with PET-MAD, 6 runs (112 atoms): 2,454 to 3,212 s each on 4 vCPUs (AMD EPYC).", "r²SCAN relaxation of the glass in our DFT code, 6 runs (112 atoms): 98 to 473 s each on 16 vCPUs (AMD EPYC, Intel Xeon).", "levels of the glass in our DFT code, once with HSE06 and twice with dielectric-dependent PBE0, 6 runs (112 atoms): 279 to 484 s each on 16 vCPUs (AMD EPYC, Intel Xeon).", "melt and quench of the film with PET-MAD, 16 runs (124 atoms): 737 to 2,290 s each on 4 vCPUs (AMD EPYC, Intel Xeon).", "relaxation of the sheet on the film with PET-MAD and D3, 16 runs (160 atoms): 264 to 735 s each on 4 vCPUs (AMD EPYC, Intel Xeon).", "r²SCAN+rVV10 relaxation of the stack in our DFT code, 16 runs (160 atoms): 63 to 152 s each on 16 vCPUs (AMD EPYC, Intel Xeon)."]}